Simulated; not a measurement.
{"formula": "Sc2Ni2Sn3", "space_group": "Cmcm", "property": "Bader charges", "method": {"name": "r²SCAN, with Bader's analysis of the density", "program": "our DFT code", "known_error": "In our tests on over 100 crystals, our DFT code's and VASP's mean charges of an element differed by 0.01 e in the median, and by about 0.3 e at most, in perchlorates, where our DFT code's match a calculation with all the electrons."}, "notes": ["Sites are numbered by element in the order of the structure's list, and are given only where an element's atoms differ by 0.05 e or more.", "A Bader charge is not an oxidation state: in a salt it's usually smaller, and in an alloy it also counts how the atoms share the space.", "Our own script averages the atoms' charges, and gives any maximum of the density on a bond between two like atoms of a non-metal or metalloid to those atoms.", "Electrons between the atoms, as in an electride, count as an atom's unless the density has a maximum there.", "The values leave out spin–orbit coupling.", "The remaining notes are on the crystal's structure and ground state.", "r²SCAN puts grey tin, the reference for Sn, about 0.1 eV per atom too far below white tin, the metal (against the real difference in Mehl et al., arXiv:2010.07168). So a metal's formation energy can be about 0.1 eV too high for each Sn atom, as our fit to measured intermetallics also finds, with a wide scatter. That changes its energy above the hull only where elemental Sn is a competing phase."], "caution": "The crystal's structure or ground state is in some doubt; see the notes after the results.", "structure": {"cell": {"a": 4.206, "b": 18.846, "c": 6.867}, "sites": [["Sc", "4c", 0, 0.0278, 0.25], ["Sc", "4c", 0, 0.8328, 0.25], ["Ni", "8f", 0, 0.2921, 0.548], ["Sn", "4c", 0, 0.2121, 0.25], ["Sn", "8f", 0, 0.4233, 0.0375]], "relaxed_in": "r²SCAN", "starting_structure": "a guess, made by putting other elements into a known structure and scaling its cell"}, "values": {"mean_charges_e": {"Sc": 1.5, "Ni": -0.57, "Sn": -0.61}, "charges_of_unlike_sites_e": {"Sc1": 1.44, "Sc2": 1.55, "Sn1": 0.04, "Sn2": -0.94}, "mean_basin_volumes_Å3": {"Sc": 12.5, "Ni": 15.2, "Sn": 26.9}}, "ground_state": {"method": "r²SCAN", "program": "our DFT code", "energy_above_hull_meV_per_atom": 84, "magnetic_order": "none"}, "notes_on_the_results": {"notes": ["The remaining notes are on the crystal's structure and ground state.", "The crystal's relaxation moved far from the starting structure."]}, "run_times": {"this_property": ["Our DFT code, r²SCAN single point with Bader charges (14 atoms, 360 k-points): 47 s on 16 vCPUs (Intel Xeon)."]}}